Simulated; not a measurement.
{"formula": "MnCoB2", "space_group": "Amm2", "property": "electric field gradients and quadrupole couplings", "method": {"name": "r²SCAN", "program": "dft", "known_error": "In our tests on 74 crystals, none a known magnet or with a U, 83 quadrupole couplings lay typically 10% from the measured ones, but small ones can be far off, and in four salts with nearly degenerate d orbitals Fe's Mössbauer splittings were mostly 1.6 to 3 times too large."}, "notes": ["The gradients are for atoms at rest. Vzz is the tensor's principal value of largest size. A coupling is the size of eQVzz/h, for the isotope's tabulated quadrupole moment Q (Stone, IAEA, INDC(NDS)-0833, 2021). A site's number counts its element's sites in the structure's order.", "The gradients are those of the magnetic state, whose order, uneven filling of the orbitals or slight distortion can give a site a gradient or an asymmetry that the structure's symmetry forbids. Where it makes a site's atoms differ, the largest is given. An NQR line leaves out the hyperfine field of that order, which would split it.", "The remaining notes are on the crystal's structure and ground state.", "r²SCAN puts the magnetic metals Cr, Fe and Co too low in energy beside many of their compounds, so one that has been made can seem unstable, most of all where that element is among its competing phases.", "r²SCAN can give a metal moments that are too large, or that the real one lacks, and can choose the wrong order."], "caution": "Some of these results are doubtful; see the notes after them.", "values": {"sites": {"Mn": {"Vzz_1e21_V_per_m2": 1.56, "asymmetry": 0.23, "isotope": "55Mn", "quadrupole_coupling_size_MHz": 12.4, "highest_NQR_line_MHz": 3.69}, "Co": {"Vzz_1e21_V_per_m2": 6.14, "asymmetry": 0.38, "isotope": "59Co", "quadrupole_coupling_size_MHz": 62.3, "highest_NQR_line_MHz": 13.2}, "B1": {"Vzz_1e21_V_per_m2": 0.34, "asymmetry": 0.27, "Vzz_axis": "along b", "isotope": "11B", "quadrupole_coupling_size_MHz": 0.333, "highest_NQR_line_MHz": 0.168}, "B2": {"Vzz_1e21_V_per_m2": -0.45, "asymmetry": 0.13, "Vzz_axis": "along a", "isotope": "11B", "quadrupole_coupling_size_MHz": 0.438, "highest_NQR_line_MHz": 0.22}}}, "structure": {"cell": {"a": 2.89, "b": 3.05, "c": 7.488}, "sites": [["Mn", "2a", 0, 0, 0], ["Co", "2b", 0.5, 0, 0.2896], ["B", "2a", 0, 0, 0.7131], ["B", "2b", 0.5, 0, 0.5789]], "relaxed_in": "r²SCAN", "starting_structure": "a calculated one from the Alexandria database"}, "ground_state": {"method": "r²SCAN", "program": "dft", "energy_above_hull_meV_per_atom": 64, "magnetic_order": "ferromagnetic"}, "notes_on_the_results": {"notes": ["By Löwdin's projections, B1's p orbital along the axis of Vzz holds 0.95 electrons, and the two across it 0.93 each on average; B2's p orbital along the axis of Vzz holds 0.91 electrons, and the two across it 0.96 each on average. These counts move charge from anions to cations, so they compare only between sites with like neighbours, and to about 0.03 electron. In our tests an imbalance of under 0.2 electron followed the gradient poorly.", "At Mn and Co, a coarser mesh of k-points may change the gradient by up to a quarter, or by 0.04 × 10²¹ V/m² where it is small.", "The remaining notes are on the crystal's structure and ground state.", "Another structure of this formula, one from OQMD in space group Pmn2_1, lies 21 meV per atom below the crystal."]}, "run_times": {"this_property": ["r²SCAN single point with electric field gradients, 2 runs (4 atoms, spin-polarised): 70 s (12,348 k-points) and 2.7 min (30,720 k-points) on 16 vCPUs (AMD EPYC).", "r²SCAN single point (4 atoms, 6,318 k-points, spin-polarised): 45 s on 16 vCPUs (AMD EPYC).", "Together these used 74 vCPU-minutes."]}}